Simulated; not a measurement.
{"step": "HfCp(NH)* + H* → Hf(NH)* + CpH*", "abbreviations": {"CpH": "cyclopentadiene, C5H6", "Cp": "cyclopentadienyl, C5H5"}, "face": "HfN(100)", "about": "Part of a network of reactions for the thermal atomic layer deposition of HfN on itself. The slab was cut from the crystal at rev-vdW-DF2's lattice (a = 4.529 Å), and is 6.9 Å thick, with its lowest 50% of atoms held and Hf and N outermost. In rev-vdW-DF2 it had the lowest surface energy of 6 endings with the film's own formula, of 6 low-index faces that aren't polar, each in its smallest cell. In rev-vdW-DF2's tests of this slab with Cl, CO and an adatom, a finer k-mesh than the energies' moved an energy of adsorption by up to 0.02 eV (1.1%), a wider cell (where the site was the same) by 0.01 eV (0.6%), and more held layers by 0.07 eV (3.0%), where the percentages are of those energies' mean size. Its low work function can bring the program's warning of density in the vacuum, but 7.5 Å more vacuum moved the energies of NH₃, NH₂ and Br by at most 0.001 eV (0.1% of their binding). Vibrations are taken on a rigid slab, so by the reduced mass the stretch of a bond to one of its N, other than H's, can be a quarter or more too low.", "method": "Plane-wave PAW DFT in our DFT code. rev-vdW-DF2 made the structures and vibrations, from starts that learned potentials proposed, and r²SCAN+rVV10, optB88-vdW and RPBE are single points on those structures. optB88-vdW is close kin to rev-vdW-DF2, so their agreement shows little, and RPBE has no dispersion, so it binds large fragments too weakly. A star marks what is adsorbed. Each fragment is alone in its cell on a clean face, where a film that grows is crowded and rough. Energies are electronic, with no zero-point energy unless they say so. The slab is Hf40N40, with its lowest 40 atoms held, in a cell of 1.03 nm² by 25 Å, with a dipole correction. Its k-mesh is 2×2 shifted for structures and 3×3 for energies, which are extrapolated from a Gaussian smearing of 0.2 eV. Each energy had a search for lower electronic states. rev-vdW-DF2's also tested for a magnet, and the other methods have spin only where it found one. Wavenumbers are with the slab held still, so by the reduced mass the stretch of a bond to one of its atoms is too low, by up to about half where that atom is much the lighter. Reactants and products are each at their lowest found, and apart, from runs that aren't among those timed here. Atoms count as bonded within 1.22 times the sum of their covalent radii plus 0.1 Å, and hollows of different stacking aren't told apart.", "search": "The learned potential PET-MAD began 64 scans, and refined the lowest. Another learned potential climbed from 32 copies of the lowest tops. DFT tried 2 of the lowest paths, and a lower one may exist. Moves between sites and conformers are taken to be faster than the step. One calculator jumped between all these structures, which is the likely cause of any warning on its trajectory's energy.", "known_errors": ["Against 15 barriers of small molecules on Ru, Rh, Ir and NiAl, derived from measurements (three are those of functionals that match molecular beams, one of them RPBE), the mean absolute error was 0.41 eV (46% of the mean size) in rev-vdW-DF2, 0.50 (55%) in r²SCAN+rVV10, 0.35 (39%) in optB88-vdW and 0.16 (18%) in RPBE. On average rev-vdW-DF2 put the 7 from the gas 0.56 eV (77%) too low, the 5 splittings on the surface 0.29 eV (31%) too low and the 3 recombinations 0.28 eV (22%) too high. In rev-vdW-DF2, 29 differences between them of over 0.2 eV (0.87 on average) were 58% off, and 86% had the right sign. So rev-vdW-DF2 missed our pass mark (0.2 eV and 25%, with differences under 50% off and 85% right in sign). RPBE met it. Trends between faces are barely tested. No measured case had a halogen, a precursor or a large ligand, or was on Mo or a silicide.", "In all 26 whole reactions that were checked against tabulated enthalpies (of metal halides, carbonyls and RuO₄), all four methods put the way from the gaseous precursor to the film too far uphill, by a mean 1.6 to 1.9 eV a molecule (47% to 57% of the mean size). Their spread doesn't show this error, and how it's shared among the steps is unknown.", "A random 162 steps were searched again on PET-MAD alone, about three times as hard and from another seed. In rev-vdW-DF2 its top was over 0.1 eV lower (about 14% of a typical barrier) in 24, and that much higher in 11. Only 10 of the lower ones were converged saddles that lead to the products, and those were at most 0.5 eV lower.", "As a test of the program alone, VASP made r²SCAN+rVV10 single points on the same structures for 1099 steps of smaller fragments without spin. Its barriers differed from our DFT code's by a mean 0.004 eV (0.6% of their mean size), and by at most 0.03."], "outcome": "The top is a saddle that was converged on DFT's forces, with a negative curvature along its mode. DFT relaxations from its two sides gave the structures before and after it. Those could stop at 0.05 eV/Å, so either may be a shelf and no true minimum. It's the highest point of a path of several stages, not all of which DFT followed.", "top_above_the_reactants_eV": {"rev-vdW-DF2": 1.89, "r²SCAN+rVV10": 2.07, "optB88-vdW": 1.88, "RPBE": 2.35, "range": "0.47 eV, 23% of their mean size (0.19 eV without RPBE)"}, "reaction_energy_eV": {"rev-vdW-DF2": 1.63, "r²SCAN+rVV10": 1.72, "optB88-vdW": 1.57, "RPBE": 1.95, "range": "0.38 eV, 22% of their mean size (0.15 eV without RPBE)", "signs": "agree"}, "rates": {"about": "By transition-state theory, at kT/h over the highest in free energy of the top and the two sides, with no tunnelling, diffusion or count of equivalent paths. Where two fragments meet, a constant is per site, and is to be multiplied by both coverages. The adsorbate's atoms vibrate harmonically on a rigid slab, with imaginary modes and those under 50 cm⁻¹ raised to that, which understates the entropy of what is loosely bound.", "°C": [200, 300, 400], "forward": {"rev-vdW-DF2_zero_point_change_to_the_top_eV": 0.04, "rev-vdW-DF2_prefactor_over_the_top_at_300_°C_per_s": "1.0e+12", "log10_rate_constant_per_s": {"rev-vdW-DF2": [-8.5, -5.0, -2.4], "r²SCAN+rVV10": [-10.4, -6.5, -3.7], "optB88-vdW": [-8.4, -4.9, -2.4], "RPBE": [-13.4, -9.0, -5.9], "range": [5.0, 4.1, 3.5], "range_without_RPBE": [2.0, 1.6, 1.3]}}, "backward": {"rev-vdW-DF2_zero_point_change_to_the_top_eV": -0.02, "rev-vdW-DF2_prefactor_over_the_top_at_300_°C_per_s": "4.1e+12", "log10_rate_constant_per_s": {"rev-vdW-DF2": [10.0, 10.5, 10.8], "r²SCAN+rVV10": [9.2, 9.8, 10.2], "optB88-vdW": [9.5, 10.1, 10.5], "RPBE": [8.5, 9.3, 9.8], "range": [1.5, 1.2, 1.0], "range_without_RPBE": [0.8, 0.7, 0.6]}}}, "in_rev-vdW-DF2": {"apart": {"HfCp(NH)*": "Hf to 4 Hf and 1 N; C to 1 Hf; N to 1 Hf", "H*": "H to 1 Hf", "Hf(NH)*": "Hf to 4 Hf and 1 N; N to 1 Hf", "CpH*": "C to 1 Hf (×4); H to 1 Hf"}, "along_the_path": {"before": {"eV_against_the_top_on_the_structures_mesh": -0.71, "parting_Hf1–C6_Å": 2.49, "forming_C8–H14_Å": 1.1, "bonded": "Hf to 4 Hf and 1 N; C to 1 Hf (×2); N to 1 Hf"}, "top": {"eV_against_the_top_on_the_structures_mesh": 0.0, "parting_Hf1–C6_Å": 3.63, "forming_C8–H14_Å": 1.12, "bonded": "Hf to 4 Hf and 1 N; C to 1 Hf (×4); N to 1 Hf"}, "after": {"eV_against_the_top_on_the_structures_mesh": -0.31, "parting_Hf1–C6_Å": 4.83, "forming_C8–H14_Å": 1.15, "bonded": "Hf to 4 Hf and 1 N; C to 1 Hf (×4); N to 1 Hf; H to 1 Hf"}}, "at_the_top": {"bonds_to_the_slab_Å": {"Hf1–N(s)": [2.11], "Hf1–Hf(s)": [3.06, 3.15, 3.18, 3.19], "C2–Hf(s)": [2.74], "C4–Hf(s)": [2.79], "C6–Hf(s)": [2.62], "C10–Hf(s)": [2.41], "N12–Hf(s)": [2.12]}, "own_bonds_Å": {"C2–C4": 1.39, "C4–C6": 1.47, "C6–C8": 1.56, "C2–C10": 1.49, "C8–C10": 1.55, "Hf1–N12": 1.96}, "bader_charge_e": -1.3, "bader_charges_e": {"Hf1": 0.97, "C2": -0.19, "C4": -0.17, "C6": -0.34, "C8": -0.0, "C10": -0.33, "N12": -1.46}, "work_function_eV": {"clean": 2.87, "with_it": 3.14}, "d_band_centre_of_the_bonded_atoms_when_clean_eV": 1.44, "largest_move_of_a_slab_atom_Å": 0.26, "wavenumbers_cm-1": "96i 64 81 106 114 153 174 193 232 273 275 403 447 544 549 618 636 653 725 751 840 849 858 924 964 984 988 1040 1102 1145 1231 1245 1314 1409 1429 2716 2753 2930 2954 2999 3020 3402", "structure_Å": "Hf1 0.00 0.00 2.11; C2 -2.82 -4.90 2.38; H3 -3.42 -5.79 2.63; C4 -1.43 -4.88 2.37; H5 -0.80 -5.77 2.53; C6 -0.93 -3.50 2.25; H7 0.04 -3.31 2.73; C8 -2.14 -2.68 2.77; H9 -2.09 -2.59 3.88; C10 -3.36 -3.52 2.32; H11 -4.26 -3.37 2.95; N12 0.88 1.76 2.17; H13 1.16 2.31 2.98; H14 -2.20 -1.62 2.39; Hf(s) -2.08 0.97 -0.04; Hf(s) -1.01 -2.17 -0.01; Hf(s) 1.03 2.04 0.08; Hf(s) 2.06 -1.09 -0.05; N(s) -0.01 -0.05 0.01; Hf(s) -3.02 -6.09 -0.08; Hf(s) -0.06 -5.05 -0.05; Hf(s) -4.04 -3.11 0.04"}}, "run_times": ["a search for a fragment's poses with the learned potential PET-MAD (93 atoms): 1,112 s on 16 vCPUs (Intel Xeon).", "a search for a step's saddles with the learned potential PET-MAD (94 atoms): 4,949 s on 16 vCPUs (AMD EPYC).", "rev-vdW-DF2 search for a saddle and its ends in our DFT code, with the learned potential PET-MAD choosing the steps (94 atoms): 2,595 s on 16 vCPUs (Intel Xeon).", "rev-vdW-DF2 relaxation of a slab in our DFT code (80 atoms): 41 s on 16 vCPUs (AMD EPYC).", "rev-vdW-DF2 single point on a slab in our DFT code, with a search for lower electronic states, 3 runs (80 to 94 atoms): 50 to 641 s each on 16 vCPUs (AMD EPYC, Intel Xeon).", "r²SCAN+rVV10 single point on a slab in our DFT code, with a search for lower electronic states, 2 runs (80 to 94 atoms): 185 to 247 s each on 16 vCPUs (AMD EPYC).", "optB88-vdW single point on a slab in our DFT code, with a search for lower electronic states, 2 runs (80 to 94 atoms): 68 to 114 s each on 16 vCPUs (AMD EPYC).", "RPBE single point on a slab in our DFT code, with a search for lower electronic states, 2 runs (80 to 94 atoms): 60 s each on 16 vCPUs (AMD EPYC).", "searches for saddles and their ends with a learned potential, and not DFT (94 atoms): 30 s on one shared H100.", "rev-vdW-DF2 force constants of an adsorbate by finite differences in our DFT code, 3 runs (94 atoms): 537 to 1,523 s each on 16 vCPUs (AMD EPYC, Intel Xeon)."]}